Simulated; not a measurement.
{"material": "amorphous Al₃₆B₂₅Si₂₂Ge₁₇ oxide", "family": "silicate glasses and oxynitrides", "design": {"base": "Al", "second": "B", "second_percent": 25, "third": "Si", "third_percent": 22, "fourth": "Ge", "fourth_percent": 17, "nitrogen": 0}, "nominal_atomic_percent": {"Al": 13.36, "B": 9.28, "Ge": 6.31, "O": 62.89, "Si": 8.16}, "method": "One cell of this glass, which learned potentials quenched from the melt and DFT then relaxed. One cell's values scatter about the glass's. Springs kept the hot anions from pairing. So fast a quench leaves more disorder than a real glass has, and the composition may really crystallise or unmix. VASP then calculated the cells in r²SCAN+rVV10 at one k-point, without spin. A cell counts as relaxed if no force is over 0.15 eV/Å. A learned potential proposes how the ions follow a strain or a field, and directions in which it slides are pinned. That can leave one cell's modulus a fifth too high. The moduli are Voigt's averages, an upper bound. Neighbours are counted within 1.32 times the cation's usual distance to its three nearest anions, and their means are over the cations. The mean bond length averages each kind of bond's median. The formation energy is from the elements' crystals and molecules, whose runs had their own cutoff and k-meshes, with no correction. The electrons' responses are plain r²SCAN's. The spectrum is of independent electrons on a finer mesh, with the empty bands raised by HSE06's shift. Tauc's line is fitted where α is 30,000 to 200,000 per cm, and no gap is given where it ends well below the cells' lowest transitions. The index is at 633 nm, from ε∞ in a finite field, with that spectrum's dispersion.", "check_against_measurements": {"summary": "Against measurements on dense films and bulk glasses of oxides and oxynitrides, this method's mean error, and its root-mean-square error in a change, were: density 1% low and 5% (45 cases); Young's modulus 18% low and 21% (29 cases); index 1% high and 3% (34 cases); dielectric constant κ 3% low and 37% (76 cases); Tauc gap 13% low and 23% (31 cases, and 1 with no value). Over amorphous materials of all sorts, they were 1% high and 2% for 50 bond lengths, and 1% high and 13% for 53 coordination numbers. No formation energy or thermal conductivity was compared.", "properties": {"density": {"bar": "met", "least_change_taken_as_resolved": "12%"}, "Young's modulus": {"bar": "missed, with an error in a change of 21% (23% among films), against a bar of 11% and 64% for predicting no change", "least_change_taken_as_resolved": "26%"}, "refractive index": {"bar": "missed, with an error in a change of 4.1% among films, against a bar of 3.5% and 19% for predicting no change", "least_change_taken_as_resolved": "7%"}, "dielectric constant κ": {"bar": "missed, with an error in a change of 37% (45% among films), against a bar of 15% and 90% for predicting no change", "least_change_taken_as_resolved": "57%"}, "Tauc gap": {"bar": "missed, with an error in a change of 23%, against a bar of 9% and 39% for predicting no change", "least_change_taken_as_resolved": "26%"}, "mean bond length": {"bar": "missed, with an error in a change of 2.7% among films, against a bar of 2% and 22% for predicting no change", "least_change_taken_as_resolved": "4%"}, "mean coordination number": {"bar": "missed, with an error in a change of 13% (15% among films), against a bar of 10% and 69% for predicting no change", "least_change_taken_as_resolved": "17%"}}}, "atoms_in_the_cell": {"Al": 13, "B": 9, "Ge": 6, "O": 61, "Si": 8}, "density_g_per_cm3": 2.655, "youngs_modulus_gpa": 54.104, "mean_coordination": 3.917, "mean_bond_length_angstrom": 1.664, "formation_energy_ev_per_atom": -2.669, "bulk_modulus_gpa": 39.097, "shear_modulus_gpa": 21.312, "failures": [], "structure_from_the_learned_potential": {"cubic_cell_side_angstrom": 10.938, "positions_angstrom": {"Al": [[2.719, 4.976, 3.396], [6.981, 7.77, 8.416], [9.116, 3.814, 10.259], [8.064, 10.5, 9.904], [9.935, 1.078, 0.084], [2.021, 0.078, 2.981], [9.075, 1.674, 5.172], [2.615, 9.941, 5.344], [8.059, 3.527, 1.822], [4.614, 1.417, 4.338], [8.753, 1.391, 7.905], [9.683, 8.064, 8.943], [3.688, 8.882, 1.167]], "B": [[6.07, 10.794, 7.98], [5.057, 3.823, 9.0], [3.348, 0.471, 0.395], [5.484, 10.751, 0.206], [0.466, 8.809, 3.543], [2.221, 6.57, 0.914], [9.454, 3.392, 3.592], [1.505, 1.151, 9.821], [5.23, 3.647, 2.811]], "Ge": [[4.569, 2.27, 7.318], [9.03, 6.427, 6.127], [8.968, 9.619, 2.031], [4.455, 8.426, 7.363], [4.984, 6.512, 2.466], [7.604, 3.768, 7.3]], "O": [[6.904, 9.029, 4.39], [9.046, 2.521, 0.59], [1.875, 3.512, 3.52], [10.366, 3.057, 4.634], [7.34, 0.289, 8.152], [7.829, 10.771, 2.668], [8.194, 8.073, 2.233], [6.081, 0.589, 4.587], [2.163, 5.895, 4.74], [2.914, 5.995, 1.968], [2.745, 10.578, 1.406], [8.665, 7.412, 7.523], [4.96, 9.494, 0.161], [4.576, 2.507, 3.019], [2.776, 0.739, 10.138], [7.922, 2.29, 6.44], [1.267, 6.388, 8.672], [7.843, 4.649, 0.265], [8.164, 8.873, 9.341], [4.534, 4.849, 3.237], [10.687, 5.924, 6.023], [3.264, 0.301, 4.225], [6.722, 0.139, 10.77], [6.411, 3.788, 2.217], [8.651, 7.148, 4.644], [0.663, 1.331, 10.855], [4.977, 0.648, 7.747], [10.605, 9.511, 2.687], [7.921, 5.071, 6.282], [1.305, 5.762, 0.323], [5.831, 9.444, 8.127], [4.298, 2.528, 5.699], [6.407, 6.549, 3.508], [5.67, 6.297, 0.868], [10.16, 1.273, 6.774], [8.457, 3.145, 8.71], [5.597, 7.138, 7.441], [3.907, 3.126, 8.716], [0.244, 8.797, 8.449], [1.533, 7.818, 6.383], [7.044, 6.417, 9.52], [8.453, 2.447, 3.598], [4.633, 0.857, 0.588], [4.372, 8.134, 2.584], [5.9, 3.62, 7.814], [9.421, 4.346, 2.683], [1.666, 9.454, 3.831], [10.084, 6.925, 10.15], [0.781, 1.19, 3.442], [10.616, 4.432, 9.748], [8.609, 0.016, 5.103], [1.223, 1.416, 8.495], [2.478, 7.83, 0.516], [3.03, 8.381, 8.404], [5.417, 4.428, 10.099], [9.34, 0.732, 9.407], [0.242, 7.599, 4.072], [9.299, 10.369, 0.483], [1.509, 10.66, 6.463], [4.031, 9.141, 5.878], [1.446, 2.239, 5.907]], "Si": [[1.01, 2.508, 4.358], [6.521, 5.52, 10.706], [1.513, 7.882, 8.04], [7.305, 10.594, 4.224], [0.963, 6.759, 5.286], [0.873, 1.101, 6.949], [0.354, 5.881, 9.957], [7.486, 7.702, 3.68]]}}, "structure_relaxed_by_dft": {"cubic_cell_side_angstrom": 10.924, "positions_angstrom": {"Al": [[2.722, 4.956, 3.398], [6.995, 7.766, 8.385], [9.105, 3.812, 10.247], [8.063, 10.5, 9.881], [9.932, 1.082, 0.094], [2.005, 0.077, 2.984], [9.066, 1.677, 5.169], [2.608, 9.917, 5.34], [8.053, 3.525, 1.817], [4.603, 1.402, 4.34], [8.739, 1.41, 7.895], [9.684, 8.064, 8.925], [3.664, 8.885, 1.165]], "B": [[6.066, 10.779, 7.964], [5.038, 3.813, 9.001], [3.352, 0.482, 0.397], [5.477, 10.756, 0.206], [0.464, 8.779, 3.541], [2.202, 6.571, 0.923], [9.44, 3.404, 3.59], [1.513, 1.16, 9.81], [5.227, 3.624, 2.801]], "Ge": [[4.544, 2.26, 7.315], [9.024, 6.424, 6.1], [8.947, 9.6, 2.026], [4.471, 8.4, 7.339], [4.958, 6.506, 2.458], [7.577, 3.781, 7.293]], "O": [[6.917, 9.005, 4.412], [9.044, 2.525, 0.598], [1.855, 3.503, 3.489], [10.349, 3.065, 4.638], [7.335, 0.3, 8.146], [7.815, 10.753, 2.676], [8.154, 8.057, 2.209], [6.066, 0.573, 4.605], [2.181, 5.858, 4.759], [2.892, 6.005, 1.99], [2.741, 10.579, 1.415], [8.674, 7.417, 7.498], [4.916, 9.509, 0.145], [4.57, 2.484, 3.02], [2.782, 0.73, 10.12], [7.915, 2.303, 6.429], [1.274, 6.377, 8.661], [7.838, 4.651, 0.263], [8.17, 8.872, 9.318], [4.525, 4.828, 3.224], [10.681, 5.901, 6.024], [3.247, 0.298, 4.226], [6.722, 0.131, 10.76], [6.406, 3.773, 2.204], [8.658, 7.116, 4.598], [0.673, 1.349, 10.851], [4.966, 0.639, 7.738], [10.583, 9.477, 2.686], [7.896, 5.083, 6.265], [1.296, 5.748, 0.33], [5.838, 9.422, 8.109], [4.273, 2.515, 5.692], [6.375, 6.54, 3.511], [5.656, 6.302, 0.86], [10.146, 1.275, 6.766], [8.432, 3.156, 8.705], [5.626, 7.116, 7.392], [3.884, 3.118, 8.723], [0.265, 8.794, 8.449], [1.541, 7.805, 6.377], [7.039, 6.414, 9.493], [8.447, 2.445, 3.586], [4.635, 0.882, 0.599], [4.363, 8.141, 2.576], [5.874, 3.605, 7.803], [9.404, 4.364, 2.685], [1.658, 9.439, 3.833], [10.07, 6.913, 10.129], [0.756, 1.182, 3.446], [10.607, 4.415, 9.727], [8.603, 0.017, 5.111], [1.227, 1.424, 8.484], [2.45, 7.835, 0.52], [3.052, 8.36, 8.394], [5.423, 4.415, 10.092], [9.332, 0.756, 9.401], [0.262, 7.562, 4.067], [9.291, 10.361, 0.483], [1.505, 10.643, 6.458], [4.036, 9.128, 5.86], [1.446, 2.24, 5.899]], "Si": [[1.001, 2.507, 4.353], [6.516, 5.523, 10.688], [1.529, 7.873, 8.036], [7.299, 10.574, 4.235], [0.978, 6.73, 5.29], [0.871, 1.101, 6.942], [0.356, 5.866, 9.94], [7.47, 7.681, 3.668]]}}, "run_times": ["melt and quench on the learned potential PET-MAD-S 1.6 (with VASP's single points, to correct its pressure), 6 runs (97 to 100 atoms): 8,105 to 9,355 s each on 4 vCPUs (AMD EPYC).", "r²SCAN+rVV10 relaxation in VASP, 6 runs (97 to 100 atoms): 377 to 807 s each on 16 vCPUs (AMD EPYC, Intel Xeon).", "r²SCAN response to a field in VASP, 4 runs (97 to 100 atoms): 1,499 to 1,946 s each on 16 vCPUs (AMD EPYC).", "r²SCAN response to a field in VASP (again, by damped steps, as the Born charges had missed their sum rule), 4 runs (97 to 100 atoms): 966 to 3,239 s each on 16 vCPUs (AMD EPYC, Intel Xeon).", "r²SCAN+rVV10 force constants in VASP, 4 runs (97 to 100 atoms): 1,049 to 1,340 s each on 16 vCPUs (AMD EPYC, Intel Xeon).", "r²SCAN+rVV10 elastic constants in VASP, 6 runs (97 to 100 atoms): 1,376 to 2,372 s each on 16 vCPUs (AMD EPYC, Intel Xeon).", "HSE06 levels in VASP, 4 runs (97 to 100 atoms): 118 to 175 s each on 16 vCPUs (AMD EPYC, Intel Xeon).", "r²SCAN optical spectrum in VASP, 4 runs (97 to 100 atoms): 429 to 860 s each on 16 vCPUs (AMD EPYC, Intel Xeon)."]}